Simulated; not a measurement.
{"formula": "CoSc7Br12", "space_group": "R-3", "property": "vacancy", "of": {"defect": "Br vacancy", "site": ["Br", "18f", 0.0198, 0.5874, 0.6587], "charge": 0}, "method": {"name": "r²SCAN+rVV10 supercell, relaxed in a fixed cell", "program": "dft", "known_error": "In 25 pure metals the vacancy's energy was 0.3 eV from the measured one on average and up to 1.1 eV off, and five vacancies other than O's in compounds with a gap were 0.2 to 1.1 eV too low; no alloy or metallic compound was checked, and of magnetic compounds only two oxides, whose O vacancies were 0.3 and 0.9 eV too high."}, "notes": ["It is in a supercell of 60 atoms that repeats every 10.2 Å.", "In the compound the chemical potential of Br is at most its element's, and wherever it is lower, the vacancy costs less by as much.", "Only the neutral defect was calculated, though in a crystal with a gap a charged one may cost less.", "An element's sites are numbered in the order in which the structure lists them."], "caution": "The crystal's structure or ground state is in some doubt; see the notes after the results.", "structure": {"cell": {"a": 13.754, "c": 9.57}, "sites": [["Co", "3a", 0, 0, 0], ["Sc", "3b", 0, 0, 0.5], ["Sc", "18f", 0.0444, 0.1609, 0.8593], ["Br", "18f", 0.0198, 0.5874, 0.6587], ["Br", "18f", 0.0501, 0.1761, 0.3383]], "relaxed_in": "r²SCAN+rVV10", "starting_structure": "a calculated one from the Materials Project"}, "values": {"formation_energy_with_its_atom_put_in_its_element_eV": 3.73, "the_same_with_no_atom_moved_eV": 3.99, "element_as": "solid Br₂ (space group Cmce)", "change_of_net_moment_muB": 1.0}, "ground_state": {"method": "r²SCAN+rVV10", "program": "dft", "energy_above_hull_meV_per_atom": 0, "magnetic_order": "none"}, "notes_on_the_results": {"notes": ["Of the sites that DFT relaxed, the cheapest is Br1.", "Relaxing moves the nearest atoms: 3 Sc by 0.09 to 0.20 Å outwards.", "The crystal's gap in r²SCAN+rVV10 is 0.22 eV, and the vacancy leaves 1.0 electrons in levels about 0.1 eV under the conduction band, and 0.3 empty states in it, about 0.2 eV above the valence band. In so small a cell, the vacancy's energy can lie 0.5 eV from a lone one's.", "A learned potential (PET-OMat) gave DFT its first guesses, and found no other low minimum by pushing the atoms around this vacancy. Also relaxed: Br2, 0.07 eV higher (its largest move is Sc's 0.12 Å).", "The remaining notes are on the crystal's structure and ground state.", "In r²SCAN+rVV10, a gap as narrow as this crystal's is often half the real one, or less."]}, "run_times": {"this_property": ["The learned potential PET-OMat, relaxations of a supercell with a vacancy (59 atoms, 2 defect positions): 34 s on 16 vCPUs (AMD EPYC).", "r²SCAN+rVV10 relaxation in a fixed cell, 5 runs (8 k-points): from 40 s (60 atoms, 4 steps) to 2.0 min (59 atoms, spin-polarised, 5 steps) on 16 vCPUs (AMD EPYC), summing to 5.6 min.", "r²SCAN+rVV10 single point, 9 runs: from 21 s (20 atoms, 108 k-points) to 4.4 min (59 atoms, 36 k-points, spin-polarised) on 16 vCPUs (AMD EPYC), summing to 15 min.", "r²SCAN+rVV10 single point (20 atoms, 24 k-points): 33 s on 4 vCPUs (AMD EPYC).", "Together these used 5.6 vCPU-hours.", "Its runs, timed or not, include those on the perfect crystal, but not any shared ones behind its element's energy."]}}